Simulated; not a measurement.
{"step": "CH3C(CH2)NH2* → CH2C(CH2)NH2* + H*", "face": "β-Mo₂N(001)", "about": "Part of a network of reactions for the thermal atomic layer deposition of Mo2N on itself. The slab was cut from the crystal at rev-vdW-DF2's lattice (a = 4.244, c = 7.987 Å), and is 10.3 Å thick, with its lowest 67% of atoms held and Mo and N outermost. In rev-vdW-DF2 it had the lowest surface energy of 12 endings with the film's own formula, of 8 low-index faces that aren't polar, each in its smallest cell. In rev-vdW-DF2's tests of this slab with Cl, CO and an adatom, a finer k-mesh than the energies' moved an energy of adsorption by up to 0.03 eV (1.3%), a wider cell (where the site was the same) by 0.01 eV (0.4%), and more held layers by 0.01 eV (0.6%), where the percentages are of those energies' mean size. In rev-vdW-DF2 3.5% of the bulk crystal's phonon modes are imaginary, down to 125i cm⁻¹, so it may distort, though this slab didn't. By that functional's static energies this ending would take up more N wherever the film is stable, so a lone fragment here binds to a face that would probably be partly covered. Vibrations are taken on a rigid slab, so by the reduced mass the stretch of a bond to one of its N, other than H's, can be a quarter or more too low. The film is taken to be this form of the crystal, though it may grow in another, or be amorphous.", "method": "Plane-wave PAW DFT in our DFT code. rev-vdW-DF2 made the structures and vibrations, from starts that learned potentials proposed, and r²SCAN+rVV10, optB88-vdW and RPBE are single points on those structures. optB88-vdW is close kin to rev-vdW-DF2, so their agreement shows little, and RPBE has no dispersion, so it binds large fragments too weakly. A star marks what is adsorbed. Each fragment is alone in its cell on a clean face, where a film that grows is crowded and rough. Energies are electronic, with no zero-point energy unless they say so. The slab is Mo72N36, with its lowest 72 atoms held, in a cell of 1.08 nm² by 27.5 Å, with a dipole correction. Its k-mesh is 2×2 shifted for structures and 3×3 shifted for energies, which are extrapolated from a Gaussian smearing of 0.2 eV. Each energy had a search for lower electronic states. rev-vdW-DF2's also tested for a magnet, and the other methods have spin only where it found one. Wavenumbers are with the slab held still, so by the reduced mass the stretch of a bond to one of its atoms is too low, by up to about half where that atom is much the lighter. Reactants and products are each at their lowest found, and apart, from runs that aren't among those timed here. Free molecules and solids were relaxed in rev-vdW-DF2 too, in cells and meshes of their own, and each method has one cutoff for them and the slab. Atoms count as bonded within 1.22 times the sum of their covalent radii plus 0.1 Å, and hollows of different stacking aren't told apart.", "search": "The learned potential PET-MAD began 18 scans and 40 guesses with the bonds half made, and refined the lowest, which it also tried at 24 other places. Another learned potential climbed from 32 copies of the lowest tops. DFT tried 4 of the lowest paths, and a lower one may exist. Moves between sites and conformers are taken to be faster than the step. One calculator jumped between all these structures, which is the likely cause of any warning on its trajectory's energy.", "known_errors": ["Against 15 barriers of small molecules on Ru, Rh, Ir and NiAl, derived from measurements (three are those of functionals that match molecular beams, one of them RPBE), the mean absolute error was 0.41 eV (46% of the mean size) in rev-vdW-DF2, 0.50 (55%) in r²SCAN+rVV10, 0.35 (39%) in optB88-vdW and 0.16 (18%) in RPBE. On average rev-vdW-DF2 put the 7 from the gas 0.56 eV (77%) too low, the 5 splittings on the surface 0.29 eV (31%) too low and the 3 recombinations 0.28 eV (22%) too high. In rev-vdW-DF2, 29 differences between them of over 0.2 eV (0.87 on average) were 58% off, and 86% had the right sign. So rev-vdW-DF2 missed our pass mark (0.2 eV and 25%, with differences under 50% off and 85% right in sign). RPBE met it. Trends between faces are barely tested. No measured case had a halogen, a precursor or a large ligand, or was on Mo or a silicide.", "A random 162 steps were searched again on PET-MAD alone, about three times as hard and from another seed. In rev-vdW-DF2 its top was over 0.1 eV lower (about 14% of a typical barrier) in 24, and that much higher in 11. Only 10 of the lower ones were converged saddles that lead to the products, and those were at most 0.5 eV lower.", "As a test of the program alone, VASP made r²SCAN+rVV10 single points on the same structures for 1099 steps of smaller fragments without spin. Its barriers differed from our DFT code's by a mean 0.004 eV (0.6% of their mean size), and by at most 0.03."], "outcome": "The top is a saddle that was converged on DFT's forces, with a negative curvature along its mode. DFT relaxations from its two sides gave the structures before and after it. Those could stop at 0.05 eV/Å, so either may be a shelf and no true minimum.", "top_above_the_reactants_eV": {"rev-vdW-DF2": 0.47, "r²SCAN+rVV10": 0.54, "optB88-vdW": 0.51, "RPBE": 0.6, "range": "0.13 eV, 25% of their mean size (0.07 eV without RPBE)"}, "top_above_the_free_molecule_eV": {"rev-vdW-DF2": -1.74, "r²SCAN+rVV10": -1.86, "optB88-vdW": -1.64, "RPBE": -0.14, "range": "1.72 eV, 128% of their mean size (0.22 eV without RPBE)", "signs": "agree"}, "reaction_energy_eV": {"rev-vdW-DF2": -0.4, "r²SCAN+rVV10": -0.39, "optB88-vdW": -0.33, "RPBE": -0.18, "range": "0.22 eV, 68% of their mean size (0.07 eV without RPBE)", "signs": "agree"}, "rates": {"about": "By transition-state theory, at kT/h over the highest in free energy of the top and the two sides, with no tunnelling, diffusion or count of equivalent paths. Where two fragments meet, a constant is per site, and is to be multiplied by both coverages. The adsorbate's atoms vibrate harmonically on a rigid slab, with imaginary modes and those under 50 cm⁻¹ raised to that, which understates the entropy of what is loosely bound.", "°C": [200, 300, 400], "forward": {"rev-vdW-DF2_zero_point_change_to_the_top_eV": -0.12, "rev-vdW-DF2_prefactor_over_the_top_at_300_°C_per_s": "4.5e+12", "log10_rate_constant_per_s": {"rev-vdW-DF2": [8.8, 9.5, 10.0], "r²SCAN+rVV10": [8.1, 8.9, 9.5], "optB88-vdW": [8.5, 9.2, 9.8], "RPBE": [7.4, 8.4, 9.1], "range": [1.4, 1.1, 0.9], "range_without_RPBE": [0.7, 0.6, 0.5]}}, "backward": {"rev-vdW-DF2_zero_point_change_to_the_top_eV": 0.05, "rev-vdW-DF2_prefactor_over_the_top_at_300_°C_per_s": "5.3e+12", "log10_rate_constant_per_s": {"rev-vdW-DF2": [2.8, 4.6, 5.8], "r²SCAN+rVV10": [2.3, 4.1, 5.4], "optB88-vdW": [3.2, 4.9, 6.0], "RPBE": [3.8, 5.4, 6.5], "range": [1.5, 1.3, 1.1], "range_without_RPBE": [0.9, 0.8, 0.6]}}, "from_the_gas": {"about": "Of an ideal gas that is trapped at every collision, and then either leaves or takes this step, on 15 sites a nm².", "collisions_per_site_and_s_at_10_Pa": [11000.0, 9700.0, 9000.0], "log10_chance_per_collision": {"rev-vdW-DF2": [0.0, 0.0, 0.0], "r²SCAN+rVV10": [0.0, 0.0, 0.0], "optB88-vdW": [0.0, 0.0, 0.0], "RPBE": [-3.4, -3.8, -4.1], "range": [3.4, 3.8, 4.1], "range_without_RPBE": [0.0, 0.0, 0.0]}}}, "in_rev-vdW-DF2": {"apart": {"CH3C(CH2)NH2*": "C to 2 Mo; H to 1 Mo; C to 1 Mo; N to 1 Mo", "CH2C(CH2)NH2*": "C to 1 Mo (×2); C to 2 Mo; N to 1 Mo", "H*": "H to 4 Mo"}, "along_the_path": {"before": {"eV_against_the_top_on_the_structures_mesh": -0.19, "parting_C5–H6_Å": 1.17, "bonded": "C to 2 Mo; H to 1 Mo (×2); C to 1 Mo (×2); N to 1 Mo"}, "top": {"eV_against_the_top_on_the_structures_mesh": 0.0, "parting_C5–H6_Å": 1.52, "bonded": "C to 2 Mo; H to 1 Mo (×2); C to 1 Mo (×2); N to 1 Mo"}, "after": {"eV_against_the_top_on_the_structures_mesh": -0.8, "parting_C5–H6_Å": 3.03, "bonded": "C to 2 Mo; C to 1 Mo (×2); H to 4 Mo; N to 1 Mo"}}, "at_the_top": {"bonds_to_the_slab_Å": {"C1–Mo(s)": [2.24, 2.63], "H3–Mo(s)": [2.17], "C4–Mo(s)": [2.35], "C5–Mo(s)": [2.34], "H6–Mo(s)": [1.79], "N9–Mo(s)": [2.21]}, "own_bonds_Å": {"C1–C4": 1.49, "C4–C5": 1.44, "C4–N9": 1.47}, "bader_charge_e": -0.72, "bader_charges_e": {"C1": -0.3, "C4": 0.13, "C5": -0.12, "N9": -1.04}, "work_function_eV": {"clean": 4.15, "with_it": 3.37}, "d_band_centre_of_the_bonded_atoms_when_clean_eV": -0.3, "largest_move_of_a_slab_atom_Å": 0.18, "wavenumbers_cm-1": "898i 136 165 177 309 362 391 404 425 454 497 588 603 778 876 950 988 1030 1050 1071 1080 1226 1322 1374 1408 1551 1681 2530 2892 2980 3055 3322 3410", "structure_Å": "C1 0.00 0.00 1.59; H2 -0.54 0.54 2.39; H3 -0.36 -1.07 1.74; C4 1.48 0.08 1.70; C5 2.16 1.26 2.17; H6 2.95 2.15 1.22; H7 3.04 1.10 2.81; H8 1.52 2.07 2.53; N9 2.13 -1.22 1.91; H10 1.57 -1.84 2.50; H11 3.07 -1.13 2.31; Mo(s) -0.68 -1.69 -0.32; Mo(s) -0.68 1.14 -0.22; Mo(s) 2.29 1.24 -0.17; Mo(s) 2.28 -1.75 -0.23"}}, "notes": ["No barrier was sought between the gas and its adsorbed state."], "doubts": ["Some of these results are doubtful; see the notes after them."], "notes_on_the_results": {"doubts": ["CH2C(CH2)NH2* had the program's warning on its electronic state: density in vacuum."]}, "run_times": ["a search for a fragment's poses with the learned potential PET-MAD (119 atoms): 1,170 s on 16 vCPUs (Intel Xeon).", "a search for a step's saddles with the learned potential PET-MAD (119 atoms): 1,226 s on 16 vCPUs (AMD EPYC).", "rev-vdW-DF2 search for a saddle and its ends in our DFT code, with the learned potential PET-MAD choosing the steps, 2 runs (119 atoms): 806 to 1,195 s each on 16 vCPUs (AMD EPYC, Intel Xeon).", "rev-vdW-DF2 relaxation of a slab in our DFT code (108 atoms): 56 s on 16 vCPUs (AMD EPYC).", "rev-vdW-DF2 single point on a slab in our DFT code, with a search for lower electronic states, 3 runs (108 to 119 atoms): 31 to 1,487 s each on 16 vCPUs (AMD EPYC, Intel Xeon).", "r²SCAN+rVV10 single point on a slab in our DFT code, with a search for lower electronic states, 2 runs (108 to 119 atoms): 215 to 227 s each on 16 vCPUs (AMD EPYC).", "optB88-vdW single point on a slab in our DFT code, with a search for lower electronic states, 2 runs (108 to 119 atoms): 95 to 293 s each on 16 vCPUs (Intel Xeon).", "RPBE single point on a slab in our DFT code, with a search for lower electronic states, 2 runs (108 to 119 atoms): 114 to 122 s each on 16 vCPUs (Intel Xeon).", "searches for saddles and their ends with a learned potential, and not DFT (119 atoms): 19 s on one shared H100.", "rev-vdW-DF2 force constants of an adsorbate by finite differences in our DFT code, 2 runs (119 atoms): 700 to 1,810 s each on 16 vCPUs (AMD EPYC, Intel Xeon)."]}